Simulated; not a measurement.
{"series": "Au on Ga's site in different crystals", "what_changes": "the host, in order of its band gap", "about": "These values are gathered from the members' own records, and the series may have further members that aren't given here. A pair of members is compared in the methods that have both. The methods disagree on it if two put it in opposite orders, each by more than any stated margin, and it's otherwise too close to tell if one is within that margin. Signs are counted likewise. A percentage is null where the mean size is within the margin. Agreement between methods doesn't show that they're right.", "quantities": [{"quantity": "the donor level, at which it stops being positive, in eV below the conduction-band bottom", "methods_and_checks": ["Each member is one guest atom in a supercell at one k-point, corrected for the cell's size, and usually by a larger cell in r²SCAN, which in narrow gaps has four. With VASP its structures were searched for in PBEsol and relaxed in r²SCAN, with rVV10 where that is named. The hybrids HSE06 and DD-RSH-CAM, in our DFT code, start mainly from those and from each other's, and r²SCAN's levels are set against HSE06's band edges, so the three aren't independent. Spin–orbit coupling is left out. Where an element has several sites, members may be on different ones. A value that isn't settled is left out, and the members' own records have further doubts. On 104 measured levels r²SCAN was 14% of the gap off on average, which passed our mark. It missed on 3d metals on a site and in Ge. On 105 measured levels HSE06 was 13% of the gap off on average, which passed our mark. It missed on 3d metals on a site, on interstitials and in Ge. On 98 measured levels DD-RSH-CAM was 16% of the gap off on average, which passed our mark. It missed on 3d metals on a site, on interstitials, in Ge, on single acceptors, on interstitial hydrogen and on 3d metals. The tests of the method as it's run here weren't blind: the calculation, and our rules for which values count, were refined after results on those cases had been seen, though nothing was fitted to them. In earlier blind tests against measurement, all three passed our mark on hydrogen and missed it on single donors, and r²SCAN passed it on 3d metals and missed it on single acceptors. A level in the gap is never negative, so the tally of signs says nothing here."], "members": [{"member": "GaSb (F-43m)", "note": "None was found in each method."}, {"member": "GaAs (F-43m)", "note": "None was found in HSE06. None is counted, though there may be one, in r²SCAN and DD-RSH-CAM."}, {"member": "Ga7AlAs8 (F-43m)", "note": "None is counted, though there may be one, in r²SCAN. It isn't settled in HSE06 and DD-RSH-CAM."}, {"member": "Ga3AlAs4 (P-43m)", "note": "None was found in each method. It has no larger supercell."}, {"member": "GaAlAs2 (P-4m2)", "note": "None was found in r²SCAN.", "HSE06": 1.59, "DD-RSH-CAM": 1.68}, {"member": "GaP (F-43m)", "note": "None is counted, though there may be one, in each method."}, {"member": "Ga3AlP4 (P-43m)", "r²SCAN": 2.12, "HSE06": 2.21, "DD-RSH-CAM": 2.19}, {"member": "GaAl3P4 (P-43m)", "r²SCAN": 2.0, "HSE06": 2.11, "DD-RSH-CAM": 2.14}, {"member": "GaN (P6_3mc)", "r²SCAN": 2.21, "HSE06": 2.38, "DD-RSH-CAM": 2.38}, {"member": "Ga2O3 (C2/m)", "r²SCAN": 1.93, "HSE06": 2.2, "DD-RSH-CAM": 2.89}, {"member": "Ga2O3 (R-3c)", "r²SCAN": 2.17, "HSE06": 2.31, "DD-RSH-CAM": 3.03}, {"member": "GaAl7N8 (Cm)", "r²SCAN": 3.84, "HSE06": 4.07, "DD-RSH-CAM": 4.24}], "agreement": {"margin": 0.05, "all methods": {"on_each_member's_sign": {"agree": 7, "disagree": 0}, "on_each_pair's_order": {"agree": 15, "disagree": 4, "too_close_to_tell": 2}}, "DD-RSH-CAM against HSE06": {"on_each_member's_sign": {"agree": 7, "disagree": 0}, "on_each_pair's_order": {"agree": 17, "disagree": 2, "too_close_to_tell": 2}, "mean_difference": 0.24, "mean_absolute_difference_as_percent_of_the_mean_size": 10.2, "mean_absolute_difference_in_changes_between_members_as_percent_of_their_mean_size": 46.2}, "r²SCAN against HSE06": {"on_each_member's_sign": {"agree": 6, "disagree": 0}, "on_each_pair's_order": {"agree": 11, "disagree": 1, "too_close_to_tell": 3}, "mean_difference": -0.168, "mean_absolute_difference_as_percent_of_the_mean_size": 6.6, "mean_absolute_difference_in_changes_between_members_as_percent_of_their_mean_size": 12.4}}}, {"quantity": "the acceptor level, at which it turns negative, in eV above the valence-band top", "methods_and_checks": ["Each member is one guest atom in a supercell at one k-point, corrected for the cell's size, and usually by a larger cell in r²SCAN, which in narrow gaps has four. With VASP its structures were searched for in PBEsol and relaxed in r²SCAN, with rVV10 where that is named. The hybrids HSE06 and DD-RSH-CAM, in our DFT code, start mainly from those and from each other's, and r²SCAN's levels are set against HSE06's band edges, so the three aren't independent. Spin–orbit coupling is left out. Where an element has several sites, members may be on different ones. A value that isn't settled is left out, and the members' own records have further doubts. On 104 measured levels r²SCAN was 14% of the gap off on average, which passed our mark. It missed on 3d metals on a site and in Ge. On 105 measured levels HSE06 was 13% of the gap off on average, which passed our mark. It missed on 3d metals on a site, on interstitials and in Ge. On 98 measured levels DD-RSH-CAM was 16% of the gap off on average, which passed our mark. It missed on 3d metals on a site, on interstitials, in Ge, on single acceptors, on interstitial hydrogen and on 3d metals. The tests of the method as it's run here weren't blind: the calculation, and our rules for which values count, were refined after results on those cases had been seen, though nothing was fitted to them. In earlier blind tests against measurement, all three passed our mark on hydrogen and missed it on single donors, and r²SCAN passed it on 3d metals and missed it on single acceptors. A level in the gap is never negative, so the tally of signs says nothing here."], "members": [{"member": "GaSb (F-43m)", "note": "A spread carrier makes it less sure in HSE06 and DD-RSH-CAM.", "r²SCAN+rVV10": 0.2, "HSE06": 0.25, "DD-RSH-CAM": 0.29}, {"member": "GaAs (F-43m)", "r²SCAN": 0.46, "HSE06": 0.51, "DD-RSH-CAM": 0.56}, {"member": "Ga7AlAs8 (F-43m)", "note": "A spread carrier makes it less sure in HSE06 and DD-RSH-CAM. It isn't settled in r²SCAN.", "HSE06": 0.46, "DD-RSH-CAM": 0.51}, {"member": "Ga3AlAs4 (P-43m)", "note": "It has no larger supercell.", "r²SCAN": 0.44, "HSE06": 0.4, "DD-RSH-CAM": 0.44}, {"member": "GaAlAs2 (P-4m2)", "r²SCAN": 0.61, "HSE06": 0.54, "DD-RSH-CAM": 0.58}, {"member": "GaP (F-43m)", "r²SCAN": 0.7, "HSE06": 0.61, "DD-RSH-CAM": 0.69}, {"member": "Ga3AlP4 (P-43m)", "r²SCAN": 0.76, "HSE06": 0.68, "DD-RSH-CAM": 0.76}, {"member": "GaAl3P4 (P-43m)", "r²SCAN": 1.0, "HSE06": 0.9, "DD-RSH-CAM": 1.01}, {"member": "GaN (P6_3mc)", "r²SCAN": 1.7, "HSE06": 1.55, "DD-RSH-CAM": 1.93}, {"member": "Ga2O3 (C2/m)", "r²SCAN": 3.27, "HSE06": 3.24, "DD-RSH-CAM": 4.0}, {"member": "Ga2O3 (R-3c)", "r²SCAN": 3.43, "HSE06": 3.18, "DD-RSH-CAM": 3.91}, {"member": "GaAl7N8 (Cm)", "r²SCAN": 2.24, "HSE06": 2.0, "DD-RSH-CAM": 2.56}], "agreement": {"margin": 0.05, "all methods": {"on_each_member's_sign": {"agree": 12, "disagree": 0}, "on_each_pair's_order": {"agree": 62, "disagree": 1, "too_close_to_tell": 3}}, "DD-RSH-CAM against HSE06": {"on_each_member's_sign": {"agree": 12, "disagree": 0}, "on_each_pair's_order": {"agree": 64, "disagree": 0, "too_close_to_tell": 2}, "mean_difference": 0.243, "mean_absolute_difference_as_percent_of_the_mean_size": 20.4, "mean_absolute_difference_in_changes_between_members_as_percent_of_their_mean_size": 26.1}, "r²SCAN against HSE06": {"on_each_member's_sign": {"agree": 10, "disagree": 0}, "on_each_pair's_order": {"agree": 42, "disagree": 1, "too_close_to_tell": 2}, "mean_difference": 0.1, "mean_absolute_difference_as_percent_of_the_mean_size": 8.1, "mean_absolute_difference_in_changes_between_members_as_percent_of_their_mean_size": 8.8}}}, {"quantity": "formation energy from the elements at 0 K, with the Fermi level in mid-gap, in eV", "methods_and_checks": ["The guest comes from its element at 0 K, and any atom that it replaces returns to its own, so no compound limits their chemical potentials. The Fermi level is in the middle of HSE06's gap, and each method has its own lowest charge there. The elements have r²SCAN's structures and magnetic orders in each method, but for weak moments and moves worth under 0.05 eV, and any change that r²SCAN found in a larger supercell is added in each. Unless it's noted otherwise, the r²SCAN and rev-vdW-DF2 values are VASP's, shifted by our DFT code's difference from it on single points in r²SCAN. The HSE06 value comes from the same code and supercells as its levels, with no dispersion forces. The rev-vdW-DF2 value comes from single points in VASP on r²SCAN's structures and spins, at each charge within 0.5 eV of the lowest in r²SCAN. HSE06's and rev-vdW-DF2's formation energies haven't been checked against measurements."], "members": [{"member": "GaSb (F-43m)", "note": "The charge in mid-gap is −2 in r²SCAN+rVV10, −1 in HSE06, −2 in rev-vdW-DF2.", "r²SCAN+rVV10": 1.33, "HSE06": 1.19, "rev-vdW-DF2": 1.18}, {"member": "GaAs (F-43m)", "r²SCAN": 2.11, "HSE06": 2.25, "rev-vdW-DF2": 1.94}, {"member": "Ga7AlAs8 (F-43m)", "r²SCAN": 2.12, "rev-vdW-DF2": 1.94}, {"member": "Ga3AlAs4 (P-43m)", "note": "The charge in mid-gap is −1 in r²SCAN, −2 in HSE06, −1 in rev-vdW-DF2. It has no larger supercell.", "r²SCAN": 2.24, "HSE06": 2.31, "rev-vdW-DF2": 2.07}, {"member": "GaAlAs2 (P-4m2)", "r²SCAN": 2.25, "HSE06": 2.32, "rev-vdW-DF2": 2.06}, {"member": "GaP (F-43m)", "r²SCAN": 2.1, "HSE06": 2.26, "rev-vdW-DF2": 1.92}, {"member": "Ga3AlP4 (P-43m)", "r²SCAN": 2.25, "HSE06": 2.38, "rev-vdW-DF2": 2.07}, {"member": "GaAl3P4 (P-43m)", "r²SCAN": 2.6, "HSE06": 2.68, "rev-vdW-DF2": 2.41}, {"member": "GaN (P6_3mc)", "note": "The charge in mid-gap is 0 in r²SCAN, −1 in HSE06, 0 in rev-vdW-DF2.", "r²SCAN": 6.47, "HSE06": 6.74, "rev-vdW-DF2": 6.24}, {"member": "Ga2O3 (C2/m)", "note": "The charge in mid-gap is +1 in r²SCAN, 0 in HSE06, +1 in rev-vdW-DF2.", "r²SCAN": 6.55, "HSE06": 6.86, "rev-vdW-DF2": 6.22}, {"member": "Ga2O3 (R-3c)", "r²SCAN": 6.84, "HSE06": 7.27, "rev-vdW-DF2": 6.53}, {"member": "GaAl7N8 (Cm)", "r²SCAN": 6.35, "HSE06": 6.38, "rev-vdW-DF2": 5.99}], "agreement": {"margin": 0.1, "all methods": {"on_each_member's_sign": {"agree": 12, "disagree": 0}, "on_each_pair's_order": {"agree": 54, "disagree": 0, "too_close_to_tell": 11}}, "HSE06 against rev-vdW-DF2": {"on_each_member's_sign": {"agree": 11, "disagree": 0}, "on_each_pair's_order": {"agree": 46, "disagree": 0, "too_close_to_tell": 9}, "mean_difference": 0.365, "mean_absolute_difference_as_percent_of_the_mean_size": 10.4, "mean_absolute_difference_in_changes_between_members_as_percent_of_their_mean_size": 9.6}, "r²SCAN against rev-vdW-DF2": {"on_each_member's_sign": {"agree": 11, "disagree": 0}, "on_each_pair's_order": {"agree": 48, "disagree": 0, "too_close_to_tell": 7}, "mean_difference": 0.226, "mean_absolute_difference_as_percent_of_the_mean_size": 6.3, "mean_absolute_difference_in_changes_between_members_as_percent_of_their_mean_size": 3.4}}}]}